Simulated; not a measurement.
{"formula": "Sr3SeS2", "space_group": "P-3m1", "property": "orbital make-up of the electronic states", "method": {"name": "r²SCAN+rVV10, with Löwdin's projections of the states", "program": "our DFT code", "known_error": "In our tests on 61 crystals, our DFT code and VASP agreed within 0.05 eV on a centre and 1 point on a share nine times in ten, but another choice of orbitals often changes a share by 10 to 60% of itself, and typically moves a centre by 0.1 eV, or by 0.3 for an early metal's d and 0.7 for a metal's p."}, "notes": ["Our DFT code projects the states on free atoms' orbitals, made orthogonal by Löwdin's method, and our own script averages over energy, so counts and shares are approximate.", "A shell's centre is the mean energy of the middle 80% of its filled states, over all its element's atoms, and its marks are the means around their 10% and 90% points. Its count includes its share of the bonds, so a formally empty shell has one too.", "Energies are from the valence-band top, and states are counted down to −17 eV. A shell may have gaps between its marks, so its centre is a mean and needn't be a level. Weight in a distant band can pull a mark far out, and the centre too.", "The shares of the highest filled and the lowest empty state are means over any states that are degenerate with them. Those within 0.3 eV can differ, since a flatter band nearby can outweigh that state.", "The rest of the states lies in shells that aren't named, such as most elements' outer s, or in no orbital, as between the atoms. Most metals' empty p shells aren't projected on, so their neighbours' counts and shares take in part of that weight.", "The empty d shell of Sr is projected on for the shares, and not for the counts.", "The d shell of Sr is wide enough to take in part of the neighbours' states, so its weight in the filled states can be too high.", "These states are calculated without spin–orbit coupling, which would split Se 4p.", "The remaining notes are on the crystal's structure and ground state.", "The gap in r²SCAN+rVV10 is typically 20 to 30% too narrow, by our tests."], "structure": {"cell": {"a": 4.306, "c": 10.556}, "sites": [["Sr", "1a", 0, 0, 0], ["Sr", "2d", "1/3", "2/3", 0.3259], ["Se", "1b", 0, 0, 0.5], ["S", "2d", "1/3", "2/3", 0.837]], "relaxed_in": "r²SCAN+rVV10", "starting_structure": "a calculated one from the Open Quantum Materials Database"}, "values": {"filled_shells": {"Se 4p": {"electrons_per_atom": 5.5, "centre_eV": -1.01, "lower_mark_eV": -2.0, "upper_mark_eV": -0.4}, "S 3p": {"electrons_per_atom": 5.5, "centre_eV": -1.33, "lower_mark_eV": -2.2, "upper_mark_eV": -0.7}}, "shares_within_0.3_eV_of_the_valence_band_top_percent": {"Se 4p": 61, "S 3p": 30, "Sr 4d": 8, "the rest": 1}, "shares_within_0.3_eV_of_the_conduction_band_bottom_percent": {"Sr 4d": 95, "S 3p": 1, "Se 4p": 1, "the rest": 3}, "shares_of_the_highest_filled_state_percent": {"Se 4p": 60, "S 3p": 36, "Sr 4d": 2, "the rest": 1}, "shares_of_the_lowest_empty_state_percent": {"Sr 4d": 98, "the rest": 2}}, "ground_state": {"method": "r²SCAN+rVV10", "program": "our DFT code", "energy_above_hull_meV_per_atom": 5, "magnetic_order": "none"}, "run_times": {"this_property": ["Our DFT code, r²SCAN+rVV10 single point with density of states, 2 runs (6 atoms, 147 k-points, 1,350-point k-mesh for the density of states): 8 to 10 s each on 16 vCPUs (AMD EPYC).", "Of these, the runs added for the analysis of the shells (methods run: r²SCAN+rVV10) used 2.7 vCPU-minutes.", "Of these, the runs added for the analysis of the band edges (methods run: r²SCAN+rVV10) used 2.1 vCPU-minutes.", "A calculation may also rest on runs that weren't added for it."]}}